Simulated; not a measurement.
{"formula": "TiCoIr2", "space_group": "P4/mmm", "property": "plasma frequency and Fermi velocity", "method": {"name": "r²SCAN", "program": "The DFT code and BoltzTraP2 26.3.1", "known_error": "In our tests on 28 metals, its plasma frequencies missed the measured ones by 13% in the median and were mostly too high, most of all in the magnets Fe and FeSn, at 1.7 and 2.6 times the measured."}, "notes": ["BoltzTraP2 interpolated the bands from 1170 irreducible k-points. The sums over the Fermi surface are at 300 K, without spin–orbit coupling. The plasma frequency is Drude's, unscreened. All electrons are taken to have one mean free path λ, which isn't calculated. Correlations that make electrons heavier are left out.", "These are the figures of the magnetic order that is given, and can change much with that order.", "The remaining notes are on the crystal's structure and ground state.", "r²SCAN puts the magnetic metals Cr, Fe and Co too low in energy beside many of their compounds, so one that has been made can seem unstable, most of all where that element is among its competing phases.", "r²SCAN can give a metal moments that are too large, or that the real one lacks, and can choose the wrong order."], "values": {"plasma_frequency_eV": 4.62, "rms_fermi_velocity_1e5_m_per_s": 3.89, "resistivity_times_mean_free_path_1e-16_ohm_m2": 10.1, "lowest_plasma_frequency_eV": 4.49, "highest_plasma_frequency_eV": 4.88, "resistivity_times_mean_free_path_along_best_axis_1e-16_ohm_m2": 8.99, "resistivity_times_mean_free_path_along_worst_axis_1e-16_ohm_m2": 10.7}, "structure": {"cell": {"a": 3.857, "c": 3.638}, "sites": [["Ti", "1a", 0, 0, 0], ["Co", "1c", 0.5, 0.5, 0], ["Ir", "2e", 0, 0.5, 0.5]], "relaxed_in": "r²SCAN", "starting_structure": "a calculated one from the Alexandria database"}, "ground_state": {"method": "r²SCAN", "program": "dft", "energy_above_hull_meV_per_atom": 38, "magnetic_order": "antiferromagnetic"}, "notes_on_the_results": {"notes": ["The plasma frequency is 4.49 eV in the ab plane and 4.88 along c, with a root mean square of 4.62. On their own k-mesh, these sums have 0.73 states per eV and atom at the Fermi level.", "The resistivity times λ is 10.7 × 10⁻¹⁶ Ω m² in the ab plane and 8.99 along c, with a harmonic mean of 10.1."]}, "run_times": {"this_property": ["r²SCAN single point with band energies, 8 runs (8 atoms, 784 k-points, spin-polarised): from 11 s (bands at 80 k-points) to 25 s (bands at 585 k-points) on 16 vCPUs (AMD EPYC), summing to 2.6 min.", "BoltzTraP2, band interpolation and Boltzmann transport, 4 runs (8 atoms, 16 bands): from 9 s (80 irreducible k-points) to 19 s (1,170 irreducible k-points) on 4 vCPUs, summing to 51 s.", "Together these used 45 vCPU-minutes."]}}